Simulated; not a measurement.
{"formula": "RuRhZnGe", "space_group": "F-43m", "property": "orbital make-up of the electronic states", "method": {"name": "r²SCAN, with Löwdin's projections of the states", "program": "our DFT code", "known_error": "In our tests on 61 crystals, our DFT code and VASP agreed within 0.05 eV on a centre and 1 point on a share nine times in ten, but another choice of orbitals often changes a share by 10 to 60% of itself, and typically moves a centre by 0.1 eV, or by 0.3 for an early metal's d and 0.7 for a metal's p."}, "notes": ["Our DFT code projects the states on free atoms' orbitals, made orthogonal by Löwdin's method, and our own script averages over energy, so counts and shares are approximate.", "A shell's centre is the mean energy of the middle 80% of its filled states, over all its element's atoms, and its marks are the means around their 10% and 90% points. Its count includes its share of the bonds, so a formally empty shell has one too.", "In our tests against measurement (in arXiv:1505.05245 and arXiv:2007.11150), r²SCAN put the d states of Zn and Cd 1.6 to 3.2 eV too high.", "Energies are from the Fermi level, and states are counted down to −12 eV, or −17 for Zn 3d, Ge 4s and Ge 4p. A shell may have gaps between its marks, so its centre is a mean and needn't be a level. Weight in a distant band can pull a mark far out, and the centre too.", "Densities of states are of both spins, and are converged to about 5%, except beside narrow peaks and in dips. Those at the Fermi level are averaged over about 0.1 eV, so beside a steep edge they take in its tail.", "The rest of the states lies in shells that aren't named, such as most elements' outer s, or in no orbital, as between the atoms. Most metals' empty p shells aren't projected on, so their neighbours' counts and shares take in part of that weight."], "structure": {"cell": {"a": 5.974}, "sites": [["Ru", "4a", 0, 0, 0], ["Rh", "4b", 0.5, 0.5, 0.5], ["Zn", "4c", 0.25, 0.25, 0.25], ["Ge", "4d", 0.75, 0.75, 0.75]], "relaxed_in": "r²SCAN", "starting_structure": "a calculated one from the Alexandria database"}, "values": {"filled_shells": {"Ru 4d": {"electrons_per_atom": 7.7, "centre_eV": -2.24, "lower_mark_eV": -5.6, "upper_mark_eV": -0.7}, "Rh 4d": {"electrons_per_atom": 8.5, "centre_eV": -2.79, "lower_mark_eV": -5.6, "upper_mark_eV": -0.9}, "Zn 3d": {"electrons_per_atom": 10.0, "centre_eV": -7.41, "lower_mark_eV": -7.6, "upper_mark_eV": -6.4}, "Ge 4s": {"electrons_per_atom": 1.3, "centre_eV": -9.89, "lower_mark_eV": -11.1, "upper_mark_eV": -5.1}, "Ge 4p": {"electrons_per_atom": 2.9, "centre_eV": -4.64, "lower_mark_eV": -7.3, "upper_mark_eV": -1.9}}, "states_at_the_fermi_level_per_eV_per_atom": 0.28, "mean_states_per_eV_per_atom_in_ranges_from_the_fermi_level": {"−1.5 to 0 eV": 0.95, "−0.3 to 0 eV": 0.31, "0 to 0.3 eV": 0.24, "0 to 1.5 eV": 0.35}, "shares_at_the_fermi_level_percent": {"Ru 4d": 47, "Rh 4d": 24, "Ge 4p": 10, "Ge 4s": 4, "Zn 3d": 1, "the rest": 13}, "states_at_the_fermi_level_per_eV_per_atom_of_its_element": {"Ru 4d": 0.53, "Rh 4d": 0.27, "Zn 3d": 0.017, "Ge 4s": 0.048, "Ge 4p": 0.12}}, "ground_state": {"method": "r²SCAN", "program": "our DFT code", "energy_above_hull_meV_per_atom": 16, "magnetic_order": "none"}, "notes_on_the_results": {"notes": ["Within 1.5 eV of the Fermi level the density of states, per eV and atom and averaged over about 0.1 eV, is highest (1.76) at −1.20 eV. It stays above half of that from −1.38 to −0.53 eV. Within 1.5 eV of the Fermi level it is lowest (0.19) at +0.55 eV."]}, "run_times": {"this_property": ["Our DFT code, r²SCAN single point with density of states (4 atoms, 10×10×10 k-mesh, 19×19×19 k-mesh for the density of states): 16 s on 4 vCPUs (AMD EPYC)."]}}